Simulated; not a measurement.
{"step": "cyclo[C(CHO)CHCHCHCH]* + O* → cyclo[C(CO)CHCHCHCH]* + OH*", "face": "Ir(100)", "about": "Part of a network of reactions for the thermal atomic layer deposition of Ir on itself. The slab was cut from the crystal at rev-vdW-DF2's lattice (a = 3.859 Å), and is 7.7 Å thick, with its lowest 60% of atoms held. In rev-vdW-DF2 its surface energy is 22% above that of the lowest face that was tried, (111). In rev-vdW-DF2's tests of this slab with Cl, CO and an adatom, a finer k-mesh than the energies' moved an energy of adsorption by up to 0.009 eV (0.5%), a wider cell (where the site was the same) by 0.02 eV (0.9%), and more held layers by 0.06 eV (3.3%), where the percentages are of those energies' mean size. This face is as it was cut. A real clean Ir(100) takes on a denser, nearly hexagonal top layer, which many adsorbates undo, and which wasn't calculated.", "method": "Plane-wave PAW DFT in our DFT code. rev-vdW-DF2 made the structures and vibrations, from starts that learned potentials proposed, and r²SCAN+rVV10, optB88-vdW and RPBE are single points on those structures. optB88-vdW is close kin to rev-vdW-DF2, so their agreement shows little, and RPBE has no dispersion, so it binds large fragments too weakly. A star marks what is adsorbed. Each fragment is alone in its cell on a clean face, where a film that grows is crowded and rough. Energies are electronic, with no zero-point energy unless they say so. The slab is Ir80, with its lowest 48 atoms held, in a cell of 1.19 nm² by 25 Å, with a dipole correction. Its k-mesh is 2×2 shifted for structures and 3×3 shifted for energies, which are extrapolated from a Gaussian smearing of 0.2 eV. Each energy had a search for lower electronic states. rev-vdW-DF2's also tested for a magnet, and the other methods have spin only where it found one. Wavenumbers are with the slab held still, so by the reduced mass the stretch of a bond to one of its atoms is too low, by up to about half where that atom is much the lighter. Reactants and products are each at their lowest found, and apart, from runs that aren't among those timed here. Atoms count as bonded within 1.22 times the sum of their covalent radii plus 0.1 Å, and hollows of different stacking aren't told apart.", "search": "The learned potential PET-MAD began 18 scans and 40 guesses with the bonds half made, and refined the lowest, which it also tried at 24 other places. Another learned potential climbed from 32 copies of the lowest tops. DFT tried 1 of the lowest paths, and a lower one may exist. Moves between sites and conformers are taken to be faster than the step. One calculator jumped between all these structures, which is the likely cause of any warning on its trajectory's energy.", "known_errors": ["Against 15 barriers of small molecules on Ru, Rh, Ir and NiAl, derived from measurements (three are those of functionals that match molecular beams, one of them RPBE), the mean absolute error was 0.41 eV (46% of the mean size) in rev-vdW-DF2, 0.50 (55%) in r²SCAN+rVV10, 0.35 (39%) in optB88-vdW and 0.16 (18%) in RPBE. On average rev-vdW-DF2 put the 7 from the gas 0.56 eV (77%) too low, the 5 splittings on the surface 0.29 eV (31%) too low and the 3 recombinations 0.28 eV (22%) too high. In rev-vdW-DF2, 29 differences between them of over 0.2 eV (0.87 on average) were 58% off, and 86% had the right sign. So rev-vdW-DF2 missed our pass mark (0.2 eV and 25%, with differences under 50% off and 85% right in sign). RPBE met it. Trends between faces are barely tested. No measured case had a halogen, a precursor or a large ligand, or was on Mo or a silicide.", "A random 162 steps were searched again on PET-MAD alone, about three times as hard and from another seed. In rev-vdW-DF2 its top was over 0.1 eV lower (about 14% of a typical barrier) in 24, and that much higher in 11. Only 10 of the lower ones were converged saddles that lead to the products, and those were at most 0.5 eV lower.", "As a test of the program alone, VASP made r²SCAN+rVV10 single points on the same structures for 1099 steps of smaller fragments without spin. Its barriers differed from our DFT code's by a mean 0.004 eV (0.6% of their mean size), and by at most 0.03."], "outcome": "The top is a saddle that was converged on DFT's forces, with a negative curvature along its mode. DFT relaxations from its two sides gave the structures before and after it. Those could stop at 0.05 eV/Å, so either may be a shelf and no true minimum.", "top_above_the_reactants_eV": {"rev-vdW-DF2": 0.71, "r²SCAN+rVV10": 0.75, "optB88-vdW": 0.78, "RPBE": 0.79, "range": "0.08 eV, 11% of their mean size (0.07 eV without RPBE)"}, "reaction_energy_eV": {"rev-vdW-DF2": -0.21, "r²SCAN+rVV10": -0.21, "optB88-vdW": -0.2, "RPBE": -0.44, "range": "0.24 eV, 91% of their mean size (0.01 eV without RPBE)", "signs": "agree"}, "rates": {"about": "By transition-state theory, at kT/h over the highest in free energy of the top and the two sides, with no tunnelling, diffusion or count of equivalent paths. Where two fragments meet, a constant is per site, and is to be multiplied by both coverages. The adsorbate's atoms vibrate harmonically on a rigid slab, with imaginary modes and those under 50 cm⁻¹ raised to that, which understates the entropy of what is loosely bound.", "°C": [200, 300, 400], "forward": {"rev-vdW-DF2_zero_point_change_to_the_top_eV": -0.13, "rev-vdW-DF2_prefactor_over_the_top_at_300_°C_per_s": "3.4e+12", "log10_rate_constant_per_s": {"rev-vdW-DF2": [6.4, 7.5, 8.3], "r²SCAN+rVV10": [6.0, 7.1, 8.0], "optB88-vdW": [5.7, 6.9, 7.8], "RPBE": [5.6, 6.8, 7.7], "range": [0.8, 0.7, 0.6], "range_without_RPBE": [0.7, 0.6, 0.5]}}, "backward": {"rev-vdW-DF2_zero_point_change_to_the_top_eV": -0.14, "rev-vdW-DF2_prefactor_over_the_top_at_300_°C_per_s": "1.1e+12", "log10_rate_constant_per_s": {"rev-vdW-DF2": [3.8, 5.3, 6.3], "r²SCAN+rVV10": [3.3, 4.8, 5.9], "optB88-vdW": [3.1, 4.7, 5.8], "RPBE": [0.6, 2.6, 4.0], "range": [3.2, 2.7, 2.3], "range_without_RPBE": [0.7, 0.6, 0.5]}}}, "in_rev-vdW-DF2": {"apart": {"cyclo[C(CHO)CHCHCHCH]*": "O to 1 Ir; C to 1 Ir (×6)", "O*": "O to 2 Ir", "OH*": "O to 2 Ir", "cyclo[C(CO)CHCHCHCH]*": "C to 1 Ir (×6)"}, "along_the_path": {"before": {"eV_against_the_top_on_the_structures_mesh": -0.78, "parting_C2–H3_Å": 1.1, "forming_H3–O13_Å": 2.17, "bonded": "O to 1 Ir; C to 1 Ir (×6); O to 2 Ir"}, "top": {"eV_against_the_top_on_the_structures_mesh": 0.0, "parting_C2–H3_Å": 1.43, "forming_H3–O13_Å": 1.19, "bonded": "O to 1 Ir; C to 1 Ir (×6); O to 2 Ir"}, "after": {"eV_against_the_top_on_the_structures_mesh": -1.1, "parting_C2–H3_Å": 2.27, "forming_H3–O13_Å": 1.0, "bonded": "C to 1 Ir (×6); O to 2 Ir"}}, "at_the_top": {"bonds_to_the_slab_Å": {"O1–Ir(s)": [2.09], "C2–Ir(s)": [2.11], "C4–Ir(s)": [2.19], "C5–Ir(s)": [2.32], "C7–Ir(s)": [2.33], "C9–Ir(s)": [2.17], "C11–Ir(s)": [2.14], "O13–Ir(s)": [2.04, 2.04]}, "own_bonds_Å": {"O1–C2": 1.31, "C2–C4": 1.45, "C4–C5": 1.48, "C5–C7": 1.43, "C7–C9": 1.47, "C4–C11": 1.5, "C9–C11": 1.51, "H3–O13": 1.19}, "bader_charge_e": -1.07, "bader_charges_e": {"O1": -0.97, "C2": 0.43, "C4": -0.07, "C5": -0.09, "C7": -0.08, "C9": -0.09, "C11": -0.1, "O13": -0.86}, "work_function_eV": {"clean": 5.81, "with_it": 5.07}, "d_band_centre_of_the_bonded_atoms_when_clean_eV": -2.02, "largest_move_of_a_slab_atom_Å": 0.13, "wavenumbers_cm-1": "1330i 103 143 159 254 291 342 360 379 387 426 468 491 542 590 632 718 751 789 819 825 879 902 917 971 1033 1080 1140 1167 1202 1245 1285 1316 1335 1345 3022 3046 3107 3119", "structure_Å": "O1 0.00 0.00 2.02; C2 -0.49 1.21 1.93; H3 -1.91 1.05 1.90; C4 0.27 2.45 2.06; C5 -0.39 3.77 2.15; H6 -1.39 3.89 2.54; C7 0.63 4.77 2.17; H8 0.49 5.77 2.59; C9 1.96 4.14 2.08; H10 2.78 4.54 2.68; C11 1.75 2.65 2.04; H12 2.37 2.02 2.70; O13 -3.02 0.81 1.53; Ir(s) -0.37 -0.68 0.08; Ir(s) -0.46 2.12 0.02; Ir(s) -0.46 4.88 0.11; Ir(s) 2.32 4.84 0.06; Ir(s) 2.30 2.13 0.03; Ir(s) -3.17 -0.64 0.10; Ir(s) -3.22 2.19 0.05"}}, "run_times": ["a search for a fragment's poses with the learned potential PET-MAD (92 atoms): 898 s on 16 vCPUs (AMD EPYC).", "a search for a step's saddles with the learned potential PET-MAD (93 atoms): 2,072 s on 16 vCPUs (Intel Xeon).", "rev-vdW-DF2 search for a saddle and its ends in our DFT code, with the learned potential PET-MAD choosing the steps (93 atoms): 1,079 s on 16 vCPUs (AMD EPYC).", "rev-vdW-DF2 relaxation of a slab in our DFT code (80 atoms): 58 s on 16 vCPUs (Intel Xeon).", "rev-vdW-DF2 single point on a slab in our DFT code, with a search for lower electronic states, 3 runs (80 to 93 atoms): 29 to 801 s each on 16 vCPUs (AMD EPYC, Intel Xeon).", "r²SCAN+rVV10 single point on a slab in our DFT code, with a search for lower electronic states, 2 runs (80 to 93 atoms): 193 to 786 s each on 16 vCPUs (AMD EPYC, Intel Xeon).", "optB88-vdW single point on a slab in our DFT code, with a search for lower electronic states, 2 runs (80 to 93 atoms): 49 to 87 s each on 16 vCPUs (AMD EPYC).", "RPBE single point on a slab in our DFT code, with a search for lower electronic states, 2 runs (80 to 93 atoms): 56 to 62 s each on 16 vCPUs (AMD EPYC).", "searches for saddles and their ends with a learned potential, and not DFT (93 atoms): 38 s on one shared H100.", "rev-vdW-DF2 force constants of an adsorbate by finite differences in our DFT code, 3 runs (93 atoms): 558 to 1,122 s each on 16 vCPUs (AMD EPYC, Intel Xeon)."]}